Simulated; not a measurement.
{"material": "amorphous SiO₂/largely crystalline HfO₂ with an oxide layer of 75% P and 25% Sr", "family": "dipole layers between amorphous silica and largely crystalline hafnia", "design": {"dopant": "Sr", "codopant": "P", "share": 75}, "added_cations_1e14_per_cm2": {"P": 5.44, "Sr": 1.81}, "method": "Learned potentials made this structure. NEP89 quenched the two films, and PET-MAD relaxed them, and then, with every mass set to 25 u, melted the middle of the stack at 5000 K, held it at 3200 K for 4.5 ps, cooled it to 1400 K in 9 ps and then to 100 K, and relaxed it. r²SCAN at 500 eV (PAW, Γ point, dipole correction) then relaxed it for up to 12 steps, towards 0.12 eV/Å. Atoms tagged 0 stayed where the potentials put them, and those tagged 2 moved as one body. The undoped stacks' and crystalline oxides' values were calculated beforehand in the DFT code, with the same PAW files. A threshold shift is the vacuum step of a blank, which is the same stack with a layer of HfO₂, less this stack's. In trials with P alone, no chain of bonds joined the silica to the hafnia in 3 of 16 cells. The shift of such a cell is that of two separate faces with the oxide between them, and not of a bonded gate stack.", "check_against_measurements": "This method missed its check: for six elements, differences between mean shifts were 0.32 V off, where 0.25 was allowed and predicting no change gives 0.44. That supports a large change's direction, and not its size. The other quantities are unchecked. No measured shift was compared for P. Measured with Sr alone, in other stacks: the most negative of five caps of unknown dose (Kirsch et al., Applied Physics Letters, 2008), whose shifts were 0.25 to 0.6 V in size (Sivasubramani et al., VLSI Symposium 2007).", "limits": "There is no silicon channel, gate metal or fixed charge, and the layer was put at the interface by hand. The potentials have no explicit long-range electrostatics. PET-MAD's energies favour large dipoles more than r²SCAN's do, so it probably exaggerates differences between layers. The slab's free faces can set its gap. The melt's height is fixed by an assumed volume for each oxide, which the added thickness mostly repeats.", "note": "This is one small glass. Its step scatters from glass to glass by 0.6 to 1.2 V, depending on the layer, so only the mean of many is a prediction. A state's shares are as the DFT code divides it among the atoms, and another division would give other shares.", "zero_of_the_shifts": "The blank only adds HfO₂ to HfO₂, which should shift nothing, yet its vacuum step lies 0.26 ± 0.05 V from that of the stack with no layer, for an unknown cause. So the zero of these shifts is unsure by about that much, and those from the blank were mostly more negative than the measured ones.", "threshold_shift_of_all_cells_V": {"mean": -0.526, "standard_error": 0.096, "cells": 126, "mean_from_the_stack_with_no_layer": -0.262}, "r2SCAN": {"vacuum_step_hafnia_less_silica_eV": -1.488, "slab_gap_eV": 4.147, "highest_filled_state_shares": {"Si": 0.05, "O": 0.95, "Hf": 0.0, "P": 0.0, "Sr": 0.0}, "lowest_empty_state_shares": {"Si": 0.0, "O": 0.4, "Hf": 0.6, "P": 0.0, "Sr": 0.0}, "threshold_shift_V": -0.04, "largest_force_left_eV_per_angstrom": 0.809, "dopants": {"P": {"effective_coordination_number": 3.91, "oxygen_bond_angstrom": 1.537, "share_of_its_oxygens_on_Si": 0.17, "share_of_its_oxygens_on_Hf": 0.61}, "Sr": {"effective_coordination_number": 4.4, "oxygen_bond_angstrom": 2.49, "share_of_its_oxygens_on_Si": 0.22, "share_of_its_oxygens_on_Hf": 0.33}}, "Si_O_Si_bridges": 46, "oxygens_on_one_Si": 5, "O_O_bonds": 0}, "structure_from_the_learned_potentials": {"cell_angstrom": [10.5, 10.5, 30.0], "elements": "Si O O O O O O O O O Si O Si O O Si Si Si O O O O Si O O O O O Si O O Si O O O Si Si O O O O O O O O Si O Si O O Si Si Si O Si Si Si Si O O Si O O Si O O O Si O O Si O O O Hf Hf Hf O O Hf Hf O O O O Hf O O O Hf O O Hf O O O Hf O O Hf Hf Hf O Hf O O O O Hf O Hf O O O Hf Hf O O O O Hf O Hf O Hf O O O O Hf O O O O O O O Hf O O O O Hf Hf O O O P O O O P P P O O P O O O O O O Sr O P O O Sr", "tags": "1011111110001011000010010010010011111100010010001011111110001100110001112112111111112222111212121212212112212222211121222121221212221121112112221111111111111111111111111", "positions_angstrom": [[6.539, 4.1, 11.745], [1.604, 3.578, 8.569], [9.076, 1.602, 9.527], [3.288, 3.492, 11.113], [7.494, 5.509, 11.988], [8.074, 9.728, 9.831], [7.886, 1.523, 14.136], [5.637, 2.592, 11.647], [5.486, 9.382, 10.526], [5.848, 6.997, 8.932], [1.526, 3.075, 7.036], [8.261, 9.441, 5.305], [8.03, 1.551, 12.546], [1.726, 1.472, 6.97], [9.786, 6.804, 11.657], [9.97, 6.693, 10.046], [8.939, 3.014, 5.951], [4.393, 4.19, 6.978], [9.164, 0.213, 7.428], [5.529, 4.785, 5.919], [3.93, 1.011, 10.326], [5.599, 0.946, 6.133], [9.341, 0.075, 5.81], [9.541, 1.075, 12.064], [7.541, 5.536, 7.489], [2.897, 3.779, 6.372], [3.559, 1.523, 12.893], [0.413, 10.182, 5.548], [8.28, 0.438, 8.748], [1.526, 5.224, 10.768], [4.138, 5.215, 8.211], [7.196, 8.347, 5.937], [10.111, 5.188, 9.386], [7.45, 8.209, 11.939], [0.635, 0.067, 10.137], [10.241, 1.357, 10.626], [1.331, 9.261, 9.406], [5.512, 4.633, 13.01], [1.435, 9.415, 7.788], [3.192, 10.084, 5.9], [8.231, 4.339, 5.248], [7.029, 0.298, 12.06], [5.116, 2.912, 7.674], [6.744, 0.899, 8.463], [8.445, 7.0, 9.595], [7.1, 5.345, 5.929], [7.702, 2.66, 6.974], [7.386, 6.855, 8.433], [2.859, 9.162, 9.975], [7.171, 6.848, 5.249], [0.766, 4.131, 9.834], [5.048, 5.682, 9.496], [4.146, 2.164, 11.417], [7.88, 3.093, 12.004], [4.223, 10.021, 9.725], [8.282, 6.834, 12.271], [7.02, 9.507, 11.056], [1.708, 10.411, 6.532], [7.702, 8.119, 7.466], [9.097, 1.572, 5.159], [4.2, 4.889, 13.854], [2.975, 5.406, 12.946], [4.488, 10.1, 8.129], [6.295, 1.896, 7.272], [0.516, 7.864, 9.619], [0.46, 2.806, 10.713], [5.653, 8.899, 5.955], [4.717, 10.113, 6.52], [10.487, 3.394, 6.462], [6.037, 4.601, 10.194], [2.985, 5.071, 11.372], [3.984, 6.1, 10.642], [4.753, 6.016, 24.841], [9.165, 2.793, 20.735], [5.421, 6.05, 19.283], [6.192, 9.519, 23.314], [9.154, 6.18, 17.944], [3.954, 5.743, 20.712], [2.869, 6.262, 18.605], [10.374, 2.696, 18.784], [2.605, 7.581, 20.53], [9.075, 4.35, 18.752], [6.658, 2.38, 21.173], [8.676, 6.953, 13.901], [2.312, 6.018, 24.79], [0.942, 2.518, 23.309], [10.004, 9.518, 24.84], [5.077, 0.769, 23.023], [5.229, 8.321, 15.443], [5.418, 2.201, 19.43], [4.69, 8.076, 19.615], [10.326, 7.768, 23.026], [8.381, 0.965, 20.909], [5.078, 7.767, 23.027], [4.29, 5.997, 15.036], [10.328, 4.269, 23.025], [2.712, 2.383, 17.102], [2.312, 2.518, 24.782], [8.861, 9.431, 20.832], [8.858, 4.266, 24.418], [6.195, 2.518, 23.319], [7.855, 4.31, 20.672], [10.004, 6.017, 24.84], [8.11, 7.452, 20.771], [3.616, 9.61, 21.083], [5.077, 4.266, 23.026], [2.353, 0.765, 22.827], [7.007, 0.307, 16.734], [0.943, 6.018, 23.314], [2.312, 9.521, 24.787], [3.605, 4.265, 24.415], [7.562, 2.52, 24.796], [7.605, 4.263, 22.834], [6.167, 4.165, 19.32], [2.567, 4.306, 20.84], [10.438, 9.344, 19.441], [7.605, 0.773, 22.834], [1.097, 9.662, 21.208], [7.604, 7.767, 22.833], [4.752, 9.517, 24.838], [3.606, 0.766, 24.412], [1.283, 2.576, 21.187], [6.192, 6.016, 23.316], [9.036, 9.889, 17.937], [3.606, 7.766, 24.416], [7.562, 9.521, 24.787], [10.245, 0.882, 19.742], [2.355, 4.269, 22.828], [4.586, 2.478, 17.689], [8.857, 7.767, 24.417], [10.006, 2.516, 24.838], [10.326, 0.767, 23.022], [5.326, 6.457, 17.228], [9.031, 5.822, 21.195], [4.753, 2.515, 24.841], [3.782, 2.542, 20.539], [2.08, 1.35, 18.697], [2.203, 0.874, 20.649], [7.562, 6.019, 24.789], [6.202, 9.441, 21.095], [7.371, 6.684, 18.953], [2.355, 7.767, 22.832], [0.942, 9.518, 23.313], [8.858, 0.767, 24.417], [6.456, 6.116, 21.165], [3.047, 1.302, 15.338], [0.648, 5.91, 17.382], [8.095, 0.576, 17.714], [8.796, 5.123, 15.733], [1.722, 8.555, 19.079], [2.722, 4.469, 16.896], [4.916, 9.476, 20.252], [8.206, 6.444, 15.265], [5.336, 6.881, 15.784], [8.92, 1.85, 17.409], [1.505, 4.205, 19.027], [2.826, 2.213, 14.1], [9.707, 7.481, 19.306], [6.655, 6.262, 15.098], [8.506, 7.438, 16.371], [1.421, 6.041, 21.159], [0.706, 2.76, 16.968], [3.729, 3.45, 14.511], [9.693, 2.84, 15.102], [4.9, 0.144, 19.289], [1.936, 5.294, 17.905], [1.411, 2.581, 13.861], [7.394, 0.979, 19.106], [5.931, 0.125, 14.715]]}, "structure_after_r2SCAN": {"cell_angstrom": [10.5, 10.5, 30.0], "elements": "Si O O O O O O O O O Si O Si O O Si Si Si O O O O Si O O O O O Si O O Si O O O Si Si O O O O O O O O Si O Si O O Si Si Si O Si Si Si Si O O Si O O Si O O O Si O O Si O O O Hf Hf Hf O O Hf Hf O O O O Hf O O O Hf O O Hf O O O Hf O O Hf Hf Hf O Hf O O O O Hf O Hf O O O Hf Hf O O O O Hf O Hf O Hf O O O O Hf O O O O O O O Hf O O O O Hf Hf O O O P O O O P P P O O P O O O O O O Sr O P O O Sr", "tags": "1011111110001011000010010010010011111100010010001011111110001100110001112112111111112222111212121212212112212222211121222121221212221121112112221111111111111111111111111", "positions_angstrom": [[6.691, 3.993, 11.601], [1.604, 3.578, 8.569], [9.123, 1.562, 9.543], [3.412, 3.368, 11.305], [7.59, 5.415, 12.019], [8.082, 9.713, 9.815], [8.124, 1.44, 14.147], [5.854, 2.506, 11.134], [5.504, 9.391, 10.528], [5.848, 6.997, 8.932], [1.526, 3.075, 7.036], [8.261, 9.441, 5.305], [8.167, 1.464, 12.558], [1.726, 1.472, 6.97], [9.808, 6.834, 11.662], [9.991, 6.694, 10.058], [8.939, 3.014, 5.951], [4.393, 4.19, 6.978], [9.164, 0.213, 7.428], [5.529, 4.785, 5.919], [3.863, 0.931, 10.367], [5.599, 0.946, 6.133], [9.341, 0.075, 5.81], [9.672, 0.992, 12.065], [7.541, 5.536, 7.489], [2.897, 3.779, 6.372], [4.222, 1.462, 12.957], [0.413, 10.182, 5.548], [8.28, 0.438, 8.748], [1.644, 5.097, 10.905], [4.138, 5.215, 8.211], [7.196, 8.347, 5.937], [10.215, 5.187, 9.464], [7.411, 8.127, 11.86], [0.713, 0.037, 10.123], [10.317, 1.31, 10.61], [1.371, 9.224, 9.394], [5.638, 4.265, 12.912], [1.435, 9.415, 7.788], [3.192, 10.084, 5.9], [8.231, 4.339, 5.248], [7.139, 0.222, 12.111], [5.116, 2.912, 7.674], [6.744, 0.899, 8.463], [8.473, 6.958, 9.572], [7.1, 5.345, 5.929], [7.702, 2.66, 6.974], [7.386, 6.855, 8.433], [2.898, 9.06, 9.946], [7.171, 6.848, 5.249], [0.848, 4.106, 9.894], [5.091, 5.653, 9.484], [4.371, 2.081, 11.369], [7.969, 2.972, 11.972], [4.227, 9.98, 9.722], [8.291, 6.805, 12.252], [7.04, 9.481, 11.046], [1.708, 10.411, 6.532], [7.702, 8.119, 7.466], [9.097, 1.572, 5.159], [4.474, 4.726, 13.882], [3.217, 5.336, 13.068], [4.488, 10.1, 8.129], [6.295, 1.896, 7.272], [0.547, 7.84, 9.613], [0.523, 2.76, 10.724], [5.653, 8.899, 5.955], [4.717, 10.113, 6.52], [10.487, 3.394, 6.462], [6.21, 4.668, 10.106], [3.116, 4.955, 11.493], [4.072, 5.977, 10.695], [5.509, 6.306, 24.869], [9.862, 3.108, 20.719], [6.073, 6.325, 19.367], [6.948, 9.809, 23.342], [9.772, 6.475, 18.099], [4.643, 6.119, 20.868], [3.426, 6.053, 18.863], [10.735, 2.924, 18.595], [3.325, 7.835, 20.658], [9.517, 4.604, 18.651], [7.36, 2.647, 21.188], [8.592, 7.06, 13.877], [3.067, 6.308, 24.818], [1.698, 2.808, 23.337], [10.76, 9.808, 24.869], [5.833, 1.059, 23.051], [6.094, 7.947, 15.313], [6.122, 2.524, 19.371], [5.364, 8.374, 19.56], [11.082, 8.058, 23.054], [9.077, 1.27, 20.903], [5.834, 8.057, 23.055], [4.832, 5.785, 15.059], [11.083, 4.559, 23.053], [3.351, 2.337, 17.108], [3.067, 2.808, 24.81], [9.63, 9.765, 20.877], [9.614, 4.556, 24.446], [6.951, 2.808, 23.347], [8.518, 4.593, 20.716], [10.76, 6.307, 24.868], [8.786, 7.822, 20.772], [4.394, 9.766, 21.25], [5.833, 4.556, 23.054], [3.109, 1.055, 22.855], [7.494, 0.261, 16.863], [1.699, 6.308, 23.343], [3.068, 9.811, 24.815], [4.361, 4.555, 24.443], [8.318, 2.81, 24.825], [8.361, 4.553, 22.862], [6.837, 4.46, 19.372], [3.171, 4.64, 20.791], [11.214, 9.695, 19.467], [8.361, 1.063, 22.862], [1.853, 10.065, 21.19], [8.36, 8.057, 22.861], [5.508, 9.807, 24.866], [4.361, 1.056, 24.44], [2.089, 2.806, 21.259], [6.948, 6.306, 23.344], [9.686, 10.095, 17.928], [4.362, 8.056, 24.444], [8.318, 9.811, 24.815], [10.804, 1.21, 19.6], [3.111, 4.559, 22.856], [5.234, 2.663, 17.654], [9.613, 8.057, 24.445], [10.762, 2.806, 24.866], [11.082, 1.057, 23.051], [5.75, 6.382, 17.3], [9.72, 6.128, 21.028], [5.509, 2.805, 24.869], [4.502, 2.94, 20.468], [2.917, 1.278, 18.727], [3.15, 1.2, 20.704], [8.318, 6.309, 24.817], [6.963, 9.604, 21.084], [7.962, 7.102, 18.956], [3.111, 8.057, 22.86], [1.698, 9.808, 23.341], [9.614, 1.057, 24.445], [7.181, 6.402, 21.201], [3.776, 1.092, 15.415], [1.243, 6.048, 17.46], [8.639, 0.687, 17.708], [9.49, 4.812, 14.87], [2.412, 8.652, 19.155], [3.2, 4.454, 16.973], [5.626, 9.698, 20.321], [8.718, 6.059, 15.068], [5.962, 6.556, 15.821], [9.325, 2.006, 17.246], [1.887, 4.247, 19.088], [3.358, 1.928, 14.166], [10.36, 7.886, 19.315], [7.223, 5.651, 15.425], [9.202, 6.935, 16.241], [2.066, 6.323, 21.231], [1.321, 2.644, 16.953], [3.895, 3.355, 14.626], [10.233, 2.491, 14.907], [5.524, 0.476, 19.509], [2.436, 5.27, 17.984], [1.909, 1.956, 13.871], [8.034, 1.204, 19.12], [6.357, -0.076, 14.854]]}, "run_times": ["melt and quench of 2 cells with the learned potential PET-MAD, 64 runs (169 atoms): 3,320 to 8,867 s each on 4 vCPUs (AMD EPYC).", "r²SCAN relaxation, 127 runs (169 atoms): 142 to 1,340 s each on 16 vCPUs (AMD EPYC, Intel Xeon).", "HSE06 single point, 4 runs (169 atoms): 420 to 1,516 s each on 16 vCPUs (AMD EPYC, Intel Xeon)."]}